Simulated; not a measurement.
{"formula": "SrMnPu2N4", "space_group": "Cmcm", "property": "Bader charges", "method": {"name": "r²SCAN, with Bader's analysis of the density", "program": "our DFT code", "known_error": "In our tests on over 100 crystals, our DFT code's and VASP's mean charges of an element differed by 0.01 e in the median, and by about 0.3 e at most, in perchlorates, where our DFT code's match a calculation with all the electrons."}, "notes": ["A Bader charge is not an oxidation state: in a salt it's usually smaller, and in an alloy it also counts how the atoms share the space.", "Our own script averages the atoms' charges, and gives any maximum of the density on a bond between two like atoms of a non-metal or metalloid to those atoms.", "The values leave out spin–orbit coupling.", "The remaining notes are on the crystal's structure and ground state.", "A partly filled 5f shell has several states in r²SCAN, and a calculation can end in one that is up to 0.1 eV per atom above the lowest, with another gap and another ranking of the magnetic orders.", "r²SCAN puts the filled 5f levels of plutonium too high and the empty ones too low, so the real gap may be much wider than r²SCAN's.", "r²SCAN can choose the wrong magnetic order, or give one to a crystal that really has none."], "caution": "The crystal's structure or ground state is in some doubt; see the notes after the results.", "values": {"mean_charges_e": {"Sr": 1.48, "Mn": 1.19, "Pu": 1.95, "N": -1.64}, "mean_basin_volumes_Å3": {"Sr": 18.0, "Mn": 10.2, "Pu": 17.1, "N": 14.8}}, "structure": {"cell": {"a": 3.522, "b": 11.741, "c": 11.738}, "sites": [["Sr", "4c", 0, 0.0962, 0.25], ["Mn", "4c", 0, 0.8294, 0.25], ["Pu", "8f", 0, 0.3688, 0.0499], ["N", "4a", 0, 0, 0], ["N", "4c", 0, 0.4184, 0.25], ["N", "8f", 0, 0.2581, 0.6099]], "relaxed_in": "r²SCAN", "starting_structure": "a calculated one from the Alexandria database"}, "ground_state": {"method": "r²SCAN", "program": "our DFT code", "energy_above_hull_meV_per_atom": 46, "magnetic_order": "antiferromagnetic"}, "notes_on_the_results": {"notes": ["The remaining notes are on the crystal's structure and ground state.", "The ground state's moments on plutonium are the spins alone, without the orbital moments that spin–orbit coupling brings. The real moments on plutonium, and their order, may be quite different, or they may vanish.", "In its magnetic order, a distortion shifts atoms by up to 0.03 Å, which is averaged out in the structure that is given.", "The ground state's band edges weren't searched for again with spin–orbit coupling, so its gap with that may be too wide."]}, "run_times": {"this_property": ["Our DFT code, r²SCAN single point with Bader charges (32 atoms, 90 k-points, spin-polarised): 5.1 min on 16 vCPUs (AMD EPYC)."]}}